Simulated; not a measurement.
{"formula": "InGaAl2O6", "space_group": "C2/c", "property": "orbital make-up of the electronic states", "method": {"name": "r²SCAN, with Löwdin's projections of the states", "program": "our DFT code", "known_error": "In our tests on 61 crystals, our DFT code and VASP agreed within 0.05 eV on a centre and 1 point on a share nine times in ten, but another choice of orbitals often changes a share by 10 to 60% of itself, and typically moves a centre by 0.1 eV, or by 0.3 for an early metal's d and 0.7 for a metal's p."}, "notes": ["Our DFT code projects the states on free atoms' orbitals, made orthogonal by Löwdin's method, and our own script averages over energy, so counts and shares are approximate.", "A shell's centre is the mean energy of the middle 80% of its filled states, over all its element's atoms, and its marks are the means around their 10% and 90% points. Its count includes its share of the bonds, so a formally empty shell has one too.", "What a shell has below the lowest energy that is counted, as in the 2s bands of N, O and F, is left out, so its count can be short.", "Energies are from the valence-band top, and states are counted down to −12 eV, or −17 for In 5s and Ga 4s. A shell may have gaps between its marks, so its centre is a mean and needn't be a level. Weight in a distant band can pull a mark far out, and the centre too.", "The shares of the highest filled and the lowest empty state are means over any states that are degenerate with them. Those within 0.3 eV can differ, since a flatter band nearby can outweigh that state.", "The rest of the states lies in shells that aren't named, such as most elements' outer s, or in no orbital, as between the atoms.", "These states are calculated without spin–orbit coupling, which would split In 5p.", "The remaining notes are on the crystal's structure and ground state.", "The gap of an oxide of Zn, Cd, In or tetravalent Sn in r²SCAN is often half the real one."], "structure": {"cell": {"a": 8.796, "b": 10.137, "c": 5.746, "beta": 115.26}, "sites": [["In", "4e", 0, 0.1039, 0.25], ["Ga", "4e", 0, 0.8022, 0.25], ["Al", "8f", 0.1332, 0.4234, 0.1808], ["O", "8f", 0.109, 0.252, 0.0839], ["O", "8f", 0.1161, 0.4431, 0.4733], ["O", "8f", 0.1305, 0.073, 0.6706]], "relaxed_in": "r²SCAN", "starting_structure": "a calculated one from the Alexandria database"}, "values": {"filled_shells": {"In 5s": {"electrons_per_atom": 0.6, "centre_eV": -5.17, "lower_mark_eV": -6.0, "upper_mark_eV": -3.2}, "In 5p": {"electrons_per_atom": 0.7, "centre_eV": -3.44, "lower_mark_eV": -5.0, "upper_mark_eV": -1.8}, "Ga 4s": {"electrons_per_atom": 0.5, "centre_eV": -5.81, "lower_mark_eV": -6.5, "upper_mark_eV": -4.0}, "Ga 4p": {"electrons_per_atom": 0.7, "centre_eV": -3.68, "lower_mark_eV": -5.4, "upper_mark_eV": -2.0}, "Al 3p": {"electrons_per_atom": 0.7, "centre_eV": -3.61, "lower_mark_eV": -5.4, "upper_mark_eV": -1.6}, "O 2p": {"electrons_per_atom": 5.1, "centre_eV": -2.65, "lower_mark_eV": -5.4, "upper_mark_eV": -0.7}}, "shares_within_0.3_eV_of_the_valence_band_top_percent": {"O 2p": 96, "Al 3p": 1, "In 5p": 1, "the rest": 2}, "shares_within_0.3_eV_of_the_conduction_band_bottom_percent": {"In 5s": 35, "Ga 4s": 12, "O 2p": 11, "Ga 4p": 3, "Al 3p": 3, "In 5p": 1, "the rest": 34}, "shares_of_the_highest_filled_state_percent": {"O 2p": 97, "Al 3p": 1, "In 5p": 1, "the rest": 2}, "shares_of_the_lowest_empty_state_percent": {"In 5s": 37, "Ga 4s": 13, "O 2p": 8, "Ga 4p": 3, "Al 3p": 1, "the rest": 38}}, "ground_state": {"method": "r²SCAN", "program": "our DFT code", "energy_above_hull_meV_per_atom": 104, "magnetic_order": "none"}, "run_times": {"this_property": ["Our DFT code, r²SCAN single point with density of states (20 atoms, 80 k-points, 891-point k-mesh for the density of states): 28 s on 16 vCPUs (AMD EPYC)."]}}